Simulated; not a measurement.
{"formula": "Hf3N4", "space_group": "I-43d", "property": "point defect", "of": {"defect": "S on N's site"}, "method": {"name": "HSE06 supercell at one k-point, with the atoms held where r²SCAN left them after a search in PBEsol, and corrected for its size", "program": "VASP 6.6.1, with our DFT code for the band gap and the permittivities, and pydefect 0.10.1 for the correction", "known_error": "Twenty donors' levels were 0.13 eV from measured ones on average, but the eight deeper than 0.1 eV were 0.3 off and the worst 1.2."}, "notes": ["Charges from +1 to −1 were calculated, in a supercell of 56 atoms whose images lie 9.5 Å apart. There, at one mean-value k-point, away from Γ, VASP relaxed eight defect structures with PBEsol, and then, with r²SCAN, the best at each charge that the defect held. A relaxation stops, often at its first step in the second functional, once it is predicted to gain under 4 meV more in the first or 8 meV in the second, and that gain is counted. One that runs out of steps may have up to 50 meV left. The size correction (after Kumagai and Oba) uses a static permittivity of 41.", "Only the nearest neighbours are listed, so longer bonds may be left out.", "A shallow level's depth isn't the hybrid's own, since the model takes its mass and permittivity from the study in r²SCAN.", "The remaining notes are on the crystal's structure and ground state.", "The measured crystal that matches it was made under high pressure, and may be only metastable at normal pressure.", "A real form can lie above another if it is made at high pressure or temperature. DFT can also misrank two forms, as r²SCAN puts rutile above anatase, and hcp Co above bcc.", "The gap in r²SCAN is typically 20 to 30% too narrow, by our tests.", "With spin–orbit coupling a gap in r²SCAN is usually too narrow, so it needn't be nearer the real one than the gap without."], "caution": "Some of these results are doubtful; see the notes after them.", "values": {"host_band_gap_eV": 1.95, "stable_charges": [1, 0], "transition_levels": [{"charges": "+1/0", "above_valence_band_eV": 1.95, "below_conduction_band_eV": 0.0, "kind": "shallow donor"}]}, "structure": {"cell": {"a": 6.708}, "sites": [["Hf", "12a", 0.375, 0, 0.25], ["N", "16c", 0.0649, 0.0649, 0.0649]], "relaxed_in": "r²SCAN", "starting_structure": "a measured one from the Crystallography Open Database"}, "ground_state": {"method": "r²SCAN", "program": "our DFT code", "energy_above_hull_meV_per_atom": 87, "magnetic_order": "none"}, "notes_on_the_results": {"notes": ["VASP then ran HSE06 on two of the defect's structures and on the perfect cell, with the atoms held. Those are the states that were stable in r²SCAN or might become so, and the hybrid hasn't tested any other charge. The valence-band top is the perfect cell's highest level, moved by r²SCAN's step from its k-point to the true top, and the gap of 1.9 eV is HSE06's by our DFT code. These values leave out spin–orbit coupling, which narrows the ground state's gap by 0.11 eV.", "As the Fermi level rises through the gap, the defect's charge goes from +1 to 0. (+1/0) is shallow: no deeper state of its electron was found, and a hydrogen-like model with a calculated band mass of 0.43 free-electron masses binds it by under 0.01 eV. No negative state was found to be stable in the gap.", "Counting from the valence-band top, the study from r²SCAN's energies, in the same gap, has (+1/0) shallow, under 0.01 eV from the conduction-band bottom by a hydrogen-like model.", "At a charge of +1, it has 6 Hf at 2.43 to 2.52 Å and 4 N at 2.64 to 2.84 Å, where N had 6 Hf at 2.19 to 2.46 Å and 4 N at 2.63 to 2.90 Å.", "In HSE06 some of the charge is in a band at a charge of 0, so that state is left out.", "At a charge of −1 the extra electrons spread widely from each of the search's usual starting structures that settled in PBEsol, whose conduction band lies too low. So four distorted starting structures were relaxed again at a k-point where that band lies 0.40 eV higher. None gave a settled structure with those electrons localised in the gap. A DX centre isn't ruled out.", "These further numbers aren't settled. A state at a charge of 0 isn't counted, since some of the charge is in a band. If it is counted, then by HSE06's own states, at +1 and 0, (+1/0) lies 0.42 eV inside the conduction band. The energy of so spread an electron depends on the cell. At its one k-point, the perfect crystal's lowest empty level lies 0.80 eV above the conduction-band bottom, and the electron gains up to 0.22 eV by exchange with itself.", "The remaining notes are on the crystal's structure and ground state.", "The crystal lies 87 meV per atom above another structure of this formula, one from OQMD in space group C2/m."]}, "run_times": {"this_property": ["Our DFT code, HSE06 single point with band energies (14 atoms, 5×5×5 k-mesh, bands at 1 k-point): 54 s on 16 vCPUs (AMD EPYC).", "Our DFT code, r²SCAN single point with band energies (14 atoms, 5×5×5 k-mesh, bands at 4 k-points): 10 s on 4 vCPUs (AMD EPYC).", "Our DFT code, r²SCAN DFPT Γ-point phonons, permittivity and Born charges with their ground state (14 atoms, 6×6×6 k-mesh, further k-points of its own for the field's response): 65 s on 16 vCPUs (AMD EPYC).", "pydefect, finite-size charge corrections, 8 runs: 2 s each on 4 vCPUs (AMD EPYC), summing to 16 s.", "Its runs, timed or not, include those on the perfect crystal, and the semilocal search for the defect's structures."]}}